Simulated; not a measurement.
{"formula": "Cu2NiTi3S8", "space_group": "R-3m", "property": "Bader charges", "method": {"name": "r²SCAN, with Bader's analysis of the density", "program": "our DFT code", "known_error": "In our tests on over 100 crystals, our DFT code's and VASP's mean charges of an element differed by 0.01 e in the median, and by about 0.3 e at most, in perchlorates, where our DFT code's match a calculation with all the electrons."}, "notes": ["Sites are numbered by element in the order of the structure's list, and are given only where an element's atoms differ by 0.05 e or more.", "A Bader charge is not an oxidation state: in a salt it's usually smaller, and in an alloy it also counts how the atoms share the space.", "Our own script averages the atoms' charges, and gives any maximum of the density on a bond between two like atoms of a non-metal or metalloid to those atoms.", "Electrons between the atoms, as in an electride, count as an atom's unless the density has a maximum there.", "The remaining notes are on the crystal's structure and ground state.", "r²SCAN can give a metal moments that are too large, or that the real one lacks, and can choose the wrong order."], "caution": "The crystal's structure or ground state is in some doubt; see the notes after the results.", "values": {"mean_charges_e": {"Cu": 0.63, "Ni": 0.86, "Ti": 1.85, "S": -0.96}, "charges_of_unlike_sites_e": {"S1": -1.01, "S2": -0.94}, "mean_basin_volumes_Å3": {"Cu": 13.3, "Ni": 10.3, "Ti": 8.9, "S": 22.7}}, "structure": {"cell": {"a": 7.004, "c": 17.335}, "sites": [["Cu", "6c", 0, 0, 0.3774], ["Ni", "3a", 0, 0, 0], ["Ti", "9d", 0.5, 0, 0.5], ["S", "6c", 0, 0, 0.2466], ["S", "18h", 0.1576, 0.8424, 0.085]], "relaxed_in": "r²SCAN", "starting_structure": "a calculated one from the Materials Project"}, "ground_state": {"method": "r²SCAN", "program": "our DFT code", "energy_above_hull_meV_per_atom": 0, "magnetic_order": "antiferromagnetic"}, "notes_on_the_results": {"notes": ["The remaining notes are on the crystal's structure and ground state.", "The ground state's bands, in r²SCAN, touch or overlap only slightly, and that functional can close a real gap."]}, "run_times": {"this_property": ["Our DFT code, r²SCAN single point with Bader charges (28 atoms, 196 k-points, spin-polarised): 59 s on 16 vCPUs (AMD EPYC)."]}}